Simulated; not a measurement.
{"material": "amorphous Ge₃₅Sb₃₅Se₃₀", "family": "selector and phase-change alloys", "design": {"base": "Ge", "second": "Sb", "second_percent": 35, "third": "Se", "third_percent": 30, "fourth": null, "fourth_percent": 0}, "nominal_atomic_percent": {"Ge": 35.0, "Sb": 35.0, "Se": 30.0}, "method": "One cell of this glass, which learned potentials quenched from the melt and DFT then relaxed. One cell's values scatter about the glass's. The melts were cooled under a load, which was chosen to bring six trial glasses near their measured densities. So fast a quench leaves more disorder than a real glass has, and the composition may really crystallise or unmix. VASP then calculated the cells in r²SCAN+rVV10 at one k-point, without spin. A cell counts as relaxed if no force is over 0.15 eV/Å. A learned potential proposes how the ions follow a strain or a field, and directions in which it slides are pinned. That can leave one cell's modulus a fifth too high. The moduli are Voigt's averages, an upper bound. Neighbours are counted within 0.4 Å of the sum of their covalent radii but not across four-membered rings, and their means are over the atoms. The mean bond length averages each kind of bond's median. The formation energy is from the elements' crystals and molecules, whose runs had their own cutoff and k-meshes, with no correction. The electrons' responses are plain r²SCAN's. The spectrum is of independent electrons on a finer mesh, with the empty bands raised by HSE06's shift. Tauc's line is fitted where α is 100,000 to 400,000 per cm. The index is at 1550 nm, from that spectrum alone. The index leaves out the defects' absorption, below the Tauc gap or under 0.25 eV in r²SCAN. A nearly gapless cell's index can be a fifth from the others'.", "check_against_measurements": {"summary": "Against measurements on chalcogenide films and glasses, this method's mean error, and its root-mean-square error in a change, were: density 3% low and 4% (32 cases, and 1 with no value); Young's modulus 14% low and 20% (32 cases); index 7% high and 11% (18 cases); dielectric constant κ 4% high and 24% (8 cases, and 2 with no value); Tauc gap 22% low and 29% (27 cases). Over amorphous materials of all sorts, they were 1% high and 2% for 50 bond lengths, and 1% high and 13% for 53 coordination numbers. Between like materials the Tauc gap did no better than predicting no change. There were too few cases to judge dielectric constant κ. No formation energy or thermal conductivity was compared.", "properties": {"density": {"bar": "met", "least_change_taken_as_resolved": "10%"}, "Young's modulus": {"bar": "missed, with an error in a change of 20%, against a bar of 13% and 44% for predicting no change", "least_change_taken_as_resolved": "22%"}, "refractive index": {"bar": "missed, with an error in a change of 11%, against a bar of 3.5% and 22% for predicting no change", "least_change_taken_as_resolved": "13%"}, "mean bond length": {"bar": "missed, with an error in a change of 2.7% among films, against a bar of 2% and 22% for predicting no change", "least_change_taken_as_resolved": "4%"}, "mean coordination number": {"bar": "missed, with an error in a change of 13% (15% among films), against a bar of 10% and 69% for predicting no change", "least_change_taken_as_resolved": "17%"}}, "failed": {"Tauc gap, between like materials": "an error in a change of 29%, against a bar of 9% and 24% for predicting no change"}}, "atoms_in_the_cell": {"Ge": 36, "Sb": 36, "Se": 31}, "density_g_per_cm3": 5.363, "youngs_modulus_gpa": 35.672, "mean_coordination": 3.087, "mean_bond_length_angstrom": 2.61, "formation_energy_ev_per_atom": -0.004, "refractive_index": 4.855, "tauc_gap_ev": 0.36, "bulk_modulus_gpa": 25.015, "shear_modulus_gpa": 14.129, "hse06_gap_between_levels_at_gamma_ev": 0.591, "failures": ["It gave no response to a field. The electrons didn't reach self-consistency."], "structure_from_the_learned_potential": {"cubic_cell_side_angstrom": 14.287, "positions_angstrom": {"Ge": [[1.155, 14.119, 3.18], [10.387, 6.446, 7.312], [10.805, 10.603, 0.572], [5.607, 11.361, 9.437], [13.121, 12.775, 7.045], [10.885, 13.146, 4.02], [4.461, 3.886, 6.979], [11.188, 12.62, 12.671], [4.769, 7.445, 8.339], [1.425, 3.622, 2.347], [0.081, 11.367, 5.38], [8.11, 4.044, 5.974], [2.144, 8.989, 12.456], [8.038, 4.978, 14.029], [10.501, 0.745, 9.587], [1.704, 9.268, 2.114], [3.24, 9.266, 7.629], [2.467, 1.431, 1.907], [11.141, 12.792, 10.259], [2.178, 12.774, 4.933], [5.108, 10.59, 2.445], [2.61, 2.207, 12.07], [13.068, 6.516, 2.017], [13.793, 1.212, 4.501], [12.997, 11.966, 3.375], [10.723, 12.697, 6.438], [3.365, 2.203, 5.296], [8.154, 2.604, 2.27], [1.658, 7.559, 10.554], [4.104, 11.294, 13.029], [2.553, 5.563, 13.907], [4.174, 11.394, 4.591], [3.627, 6.161, 10.122], [9.563, 10.693, 7.3], [8.746, 12.619, 2.865], [1.457, 7.762, 0.119]], "Sb": [[11.258, 8.788, 8.157], [8.599, 12.079, 13.007], [13.536, 11.931, 9.546], [6.925, 8.93, 8.892], [7.759, 10.093, 2.677], [10.366, 6.658, 3.089], [11.497, 0.231, 0.243], [6.086, 12.494, 6.11], [13.602, 8.548, 5.478], [14.157, 14.08, 11.396], [9.197, 0.447, 7.272], [10.506, 4.496, 9.111], [0.657, 3.83, 12.943], [7.665, 9.44, 14.104], [4.874, 5.545, 12.421], [6.463, 1.27, 12.976], [4.967, 2.974, 11.119], [10.628, 2.927, 6.009], [8.662, 14.186, 0.717], [11.269, 1.518, 3.479], [10.379, 8.563, 11.037], [8.98, 11.36, 9.845], [1.194, 5.976, 7.083], [7.261, 13.554, 9.187], [12.696, 2.061, 10.353], [13.932, 5.882, 11.104], [0.813, 8.584, 8.314], [10.865, 5.72, 11.671], [7.36, 9.938, 6.031], [11.319, 2.634, 12.861], [11.005, 9.221, 4.31], [8.901, 1.977, 11.445], [2.565, 4.077, 8.862], [11.862, 5.505, 5.31], [8.141, 4.766, 10.755], [7.399, 6.889, 3.535]], "Se": [[8.075, 6.374, 6.696], [13.451, 4.074, 1.882], [0.016, 12.854, 1.592], [13.442, 7.257, 13.956], [3.193, 5.11, 1.92], [4.442, 1.701, 3.208], [9.996, 8.334, 0.053], [3.513, 9.212, 5.265], [7.311, 13.921, 4.303], [1.117, 3.213, 4.782], [4.085, 8.523, 1.968], [2.119, 0.572, 10.422], [12.586, 10.793, 13.176], [7.918, 7.678, 11.14], [4.554, 9.037, 12.428], [5.285, 12.633, 11.498], [13.517, 5.118, 8.564], [2.988, 0.177, 6.52], [1.751, 11.33, 12.749], [4.862, 12.286, 0.775], [4.683, 6.189, 6.237], [6.753, 6.667, 1.029], [2.981, 0.689, 14.003], [13.633, 0.846, 6.87], [12.549, 9.829, 2.298], [6.87, 4.258, 3.89], [3.422, 11.478, 8.472], [9.807, 4.133, 1.285], [6.372, 3.175, 0.508], [6.594, 2.852, 7.428], [0.727, 7.333, 3.486]]}}, "structure_relaxed_by_dft": {"cubic_cell_side_angstrom": 14.301, "positions_angstrom": {"Ge": [[1.16, 14.12, 3.156], [10.469, 6.442, 7.269], [10.845, 10.568, 0.585], [5.269, 11.906, 9.243], [13.145, 12.791, 7.035], [10.931, 13.138, 3.962], [4.537, 3.874, 6.99], [11.086, 12.594, 12.682], [4.762, 7.481, 8.346], [1.434, 3.643, 2.389], [0.094, 11.35, 5.376], [8.137, 4.002, 5.928], [2.299, 9.016, 12.461], [8.085, 5.01, 14.139], [10.687, 0.905, 9.555], [1.776, 9.337, 2.15], [3.165, 9.304, 7.668], [2.438, 1.448, 1.876], [11.131, 12.891, 10.254], [2.18, 12.736, 4.9], [5.152, 10.631, 2.442], [2.569, 2.192, 12.106], [13.177, 6.628, 2.077], [13.868, 1.182, 4.522], [13.034, 11.931, 3.335], [10.756, 12.734, 6.388], [3.417, 2.143, 5.316], [8.05, 2.492, 2.356], [1.69, 7.523, 10.612], [4.225, 11.429, 13.018], [2.608, 5.572, 13.973], [4.182, 11.362, 4.582], [3.681, 6.158, 10.162], [9.614, 10.748, 7.343], [8.717, 12.641, 2.891], [1.585, 7.824, 0.146]], "Sb": [[11.331, 8.819, 8.165], [8.479, 11.961, 12.988], [13.498, 11.889, 9.539], [6.573, 9.339, 8.986], [7.792, 10.109, 2.668], [10.335, 6.609, 3.063], [11.337, 0.171, 0.287], [6.059, 12.403, 6.183], [13.569, 8.535, 5.49], [14.259, 13.89, 11.5], [9.268, 0.502, 7.249], [10.686, 4.437, 9.029], [0.65, 3.874, 13.021], [7.662, 9.324, 14.151], [4.94, 5.534, 12.469], [6.43, 1.289, 13.052], [4.947, 2.966, 11.173], [10.687, 2.947, 5.949], [8.508, 14.091, 0.65], [11.359, 1.515, 3.447], [10.319, 8.613, 10.96], [8.853, 11.569, 9.8], [1.228, 5.887, 7.146], [7.335, 13.991, 9.232], [12.891, 1.976, 10.681], [13.887, 5.955, 11.224], [0.781, 8.465, 8.36], [10.576, 5.666, 11.609], [7.417, 9.796, 6.182], [11.242, 2.599, 12.965], [11.003, 9.201, 4.269], [8.837, 1.907, 11.339], [2.647, 4.05, 8.91], [11.928, 5.52, 5.221], [8.146, 4.62, 10.328], [7.431, 6.874, 3.644]], "Se": [[8.125, 6.3, 6.722], [13.508, 4.13, 1.876], [14.281, 12.895, 1.531], [13.576, 7.336, 13.988], [3.191, 5.164, 2.027], [4.432, 1.623, 3.191], [10.022, 8.28, 0.006], [3.499, 9.191, 5.287], [7.217, 13.857, 4.341], [1.133, 3.199, 4.802], [4.141, 8.591, 1.856], [2.074, 0.589, 10.393], [12.569, 10.777, 13.108], [7.918, 7.702, 10.557], [4.712, 9.184, 12.336], [5.18, 12.956, 11.474], [13.692, 4.865, 8.719], [2.99, 0.112, 6.514], [1.858, 11.346, 12.887], [5.011, 12.378, 0.789], [4.799, 6.16, 6.263], [6.724, 6.636, 1.146], [2.896, 0.628, 14.005], [13.732, 0.835, 6.897], [12.632, 9.786, 2.27], [6.814, 4.255, 3.918], [2.918, 11.492, 8.593], [9.737, 4.003, 1.449], [6.341, 3.188, 0.556], [6.65, 2.743, 7.368], [0.848, 7.394, 3.572]]}}, "run_times": ["melt and quench on a learned NEP in LAMMPS, and an anneal on PET-MAD-S 1.6, 6 runs (97 to 103 atoms): 729 to 1,339 s each on 4 vCPUs (AMD EPYC, Intel Xeon).", "r²SCAN+rVV10 relaxation in VASP, 6 runs (97 to 103 atoms): 430 to 926 s each on 16 vCPUs (AMD EPYC, Intel Xeon).", "r²SCAN response to a field in VASP, with no result, 3 runs: 71 to 5,952 s each on 16 vCPUs (AMD EPYC, Intel Xeon).", "r²SCAN+rVV10 elastic constants in VASP, 6 runs (97 to 103 atoms): 696 to 1,145 s each on 16 vCPUs (AMD EPYC, Intel Xeon).", "HSE06 levels in VASP, 4 runs (97 to 103 atoms): 114 to 230 s each on 16 vCPUs (AMD EPYC, Intel Xeon).", "r²SCAN optical spectrum in VASP, 4 runs (97 to 103 atoms): 300 to 530 s each on 16 vCPUs (AMD EPYC, Intel Xeon).", "r²SCAN response to a field in VASP (97 atoms): 3,789 s on 16 vCPUs (AMD EPYC).", "r²SCAN+rVV10 force constants in VASP (97 atoms): 367 s on 16 vCPUs (Intel Xeon)."]}